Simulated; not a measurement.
{"formula": "Cs2CeI4Br2", "space_group": "C2/m", "property": "electric field gradients and quadrupole couplings", "method": {"name": "r²SCAN+rVV10", "program": "dft", "known_error": "In our tests on 74 crystals, 83 quadrupole couplings of various elements lay typically 10% from the measured ones, and within 25% four times in five, though small ones can be far off."}, "notes": ["The gradients are for atoms at rest. Vzz is the tensor's principal value of largest size. A coupling is the size of eQVzz/h, for the isotope's tabulated quadrupole moment Q (Stone, IAEA, INDC(NDS)-0833, 2021).", "Spin–orbit coupling is left out, which can move the gradients at and beside Ce and I. In our tests it moved some heavy elements' by next to nothing, and Bi's in Bi₂Se₃ by over half.", "The remaining notes are on the crystal's structure and ground state.", "r²SCAN leaves the 4f electron of trivalent Ce at the Fermi level, which can make an insulator a metal. A partly filled 4f shell has several states in r²SCAN, and a calculation can end in one that is up to 0.1 eV per atom above the lowest.", "With spin–orbit coupling a gap in r²SCAN+rVV10 is usually too narrow, so it needn't be nearer the real one than the gap without."], "caution": "The crystal's structure or ground state is in some doubt; see the notes after the results.", "values": {"sites": {"Cs": {"Vzz_1e21_V_per_m2": -1.46, "asymmetry": 0.25, "isotope": "133Cs", "quadrupole_coupling_size_MHz": 0.121, "highest_NQR_line_MHz": 0.026}, "Ce": {"Vzz_1e21_V_per_m2": -6.89, "asymmetry": 0.29}, "I": {"Vzz_1e21_V_per_m2": 9.48, "asymmetry": 0.42, "isotope": "127I", "quadrupole_coupling_size_MHz": 158, "highest_NQR_line_MHz": 45.8}, "Br": {"Vzz_1e21_V_per_m2": 4.75, "asymmetry": 0.33, "Vzz_axis": "towards a neighbouring Ce", "isotope": "79Br", "quadrupole_coupling_size_MHz": 35.5, "highest_NQR_line_MHz": 18.1}}}, "structure": {"cell": {"a": 13.933, "b": 8.29, "c": 8.487, "beta": 127.98}, "sites": [["Cs", "4i", 0.2485, 0, 0.7732], ["Ce", "2a", 0, 0, 0], ["I", "8j", 0.0229, 0.2552, 0.2756], ["Br", "4i", 0.2492, 0, 0.2106]], "relaxed_in": "r²SCAN+rVV10", "starting_structure": "a calculated one, made by putting other elements into a structure from the Materials Project or the Crystallography Open Database and relaxing it with the learned potential PET-OMat"}, "ground_state": {"method": "r²SCAN+rVV10", "program": "dft", "energy_above_hull_meV_per_atom": 7, "magnetic_order": "none"}, "notes_on_the_results": {"notes": ["By Löwdin's projections, Br's p orbital along the axis of Vzz holds 1.71 electrons, and the two across it 1.80 each on average. These counts move charge from anions to cations, so they compare only between sites with like neighbours, and to about 0.03 electron. In our tests an imbalance of under 0.2 electron followed the gradient poorly.", "The remaining notes are on the crystal's structure and ground state.", "At its size, the gap in r²SCAN+rVV10 is typically 20 to 40% too narrow, by our tests, and can be under half the real one.", "Its Ce comes out tetravalent, with no moment, which is doubtful in a compound without N, O, F or Cl: in our tests Ce was trivalent in all 30 such compounds that had a gap and a measured structure, though most of their formulas ask for that. So the real crystal, if it exists, may have moments on Ce, and then a narrower gap or none, whatever the method's usual error."]}, "run_times": {"this_property": ["r²SCAN+rVV10 single point with electric field gradients (9 atoms, 5×5×5 k-mesh): 30 s on 16 vCPUs (Intel Xeon).", "r²SCAN+rVV10 single point (9 atoms, 5×5×5 k-mesh): 48 s on 16 vCPUs (Intel Xeon).", "Together these used 21 vCPU-minutes."]}}